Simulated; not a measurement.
{"formula": "Cu2HgSiSe3S", "space_group": "Cm", "property": "infrared spectrum", "method": {"name": "r²SCAN, from the harmonic vibrations at Γ and the Born charges", "program": "dft", "known_error": "In our tests of r²SCAN on 200 measured infrared and Raman lines of 41 crystals, half of the frequencies were within 1.6% and nine in ten within 7%, soft ones worst, but no intensity was compared with a measurement."}, "notes": ["By symmetry, the optical modes are 12A′ + 9A″, seen in both Raman and infrared spectra.", "Only a few kinds of bond are examined in naming a mode's motion, so it may also stretch others.", "The lines are at their harmonic, transverse frequencies. Stability away from Γ wasn't calculated. Intensities are areas, averaged over directions and for a mole of the formula as it's written. A relative one has the largest as 100. Brackets give the direction of the field that is absorbed. Only the main shares of the kinetic energy are given.", "The values leave out spin–orbit coupling.", "The remaining notes are on the crystal's structure and ground state.", "r²SCAN puts Cu's and Ag's filled d levels too high, so such a compound's gap is typically 0.6 to 1.1 eV too narrow, and can close."], "caution": "Some of these results are doubtful; see the notes after them.", "structure": {"cell": {"a": 8.026, "b": 8.051, "c": 6.669, "beta": 126.51}, "sites": [["Cu", "4b", 0, 0.2351, 0], ["Hg", "2a", 0.501, 0, 0.4883], ["Si", "2a", 1.0006, 0, 0.4774], ["Se", "2a", 0.6435, 0, 0.2122], ["Se", "4b", 0.1289, 0.2204, 0.7511], ["S", "2a", 0.0912, 0, 0.2314]], "relaxed_in": "r²SCAN", "starting_structure": "a calculated one from the Open Quantum Materials Database"}, "values": {"infrared_active_lines": 21, "strongest_line_cm-1": 464, "its_intensity_km_per_mol": 530, "total_intensity_km_per_mol": 1959, "highest_polar_longitudinal_frequency_cm-1": 481, "lines": [{"frequency_cm-1": 34, "symmetry": "A′ (⊥ b)", "relative_intensity": 2, "raman_active": true, "kinetic_energy": "Hg 53%, Se 23%, Cu 23%"}, {"frequency_cm-1": 40, "symmetry": "A″ (∥ b)", "relative_intensity": 2, "raman_active": true, "kinetic_energy": "Hg 42%, Cu 32%, Se 22%"}, {"frequency_cm-1": 51, "symmetry": "A′ (⊥ b)", "relative_intensity": 2, "raman_active": true, "kinetic_energy": "Hg 59%, Se 20%"}, {"frequency_cm-1": 68, "symmetry": "A″ (∥ b)", "relative_intensity": 0, "raman_active": true, "kinetic_energy": "Cu 82%"}, {"frequency_cm-1": 102, "symmetry": "A″ (∥ b)", "relative_intensity": 0, "raman_active": true, "kinetic_energy": "Cu 66%, Se 28%"}, {"frequency_cm-1": 104, "symmetry": "A′ (⊥ b)", "relative_intensity": 4, "raman_active": true, "kinetic_energy": "Cu 66%, Se 17%"}, {"frequency_cm-1": 130, "symmetry": "A′ (⊥ b)", "relative_intensity": 20, "raman_active": true, "kinetic_energy": "Cu 57%, Se 27%"}, {"frequency_cm-1": 135, "symmetry": "A″ (∥ b)", "relative_intensity": 25, "raman_active": true, "kinetic_energy": "Se 42%, Cu 35%, Hg 19%"}, {"frequency_cm-1": 140, "symmetry": "A′ (⊥ b)", "relative_intensity": 20, "raman_active": true, "kinetic_energy": "Cu 45%, Se 41%"}, {"frequency_cm-1": 174, "symmetry": "A″ (∥ b)", "relative_intensity": 0, "raman_active": true, "kinetic_energy": "Se 80%, Cu 15%"}, {"frequency_cm-1": 177, "symmetry": "A′ (⊥ b)", "relative_intensity": 0, "raman_active": true, "kinetic_energy": "Se 80%, Cu 17%"}, {"frequency_cm-1": 180, "symmetry": "A″ (∥ b)", "relative_intensity": 4, "raman_active": true, "kinetic_energy": "Se 79%, Cu 16%"}, {"frequency_cm-1": 184, "symmetry": "A′ (⊥ b)", "relative_intensity": 2, "raman_active": true, "kinetic_energy": "Se 75%, Cu 19%"}, {"frequency_cm-1": 189, "symmetry": "A″ (∥ b)", "relative_intensity": 1, "raman_active": true, "kinetic_energy": "Se 77%, Cu 21%"}, {"frequency_cm-1": 196, "symmetry": "A′ (⊥ b)", "relative_intensity": 2, "raman_active": true, "kinetic_energy": "Se 76%"}, {"frequency_cm-1": 245, "symmetry": "A′ (⊥ b)", "relative_intensity": 14, "raman_active": true, "kinetic_energy": "S 77%, Se 16%"}, {"frequency_cm-1": 262, "symmetry": "A′ (⊥ b)", "relative_intensity": 3, "raman_active": true, "kinetic_energy": "S 48%, Se 31%, Si 16%"}, {"frequency_cm-1": 283, "symmetry": "A″ (∥ b)", "relative_intensity": 4, "raman_active": true, "kinetic_energy": "S 84%", "motion": "stretches Cu–S"}, {"frequency_cm-1": 374, "symmetry": "A″ (∥ b)", "relative_intensity": 84, "raman_active": true, "kinetic_energy": "Si 83%, Se 16%"}, {"frequency_cm-1": 394, "symmetry": "A′ (⊥ b)", "relative_intensity": 78, "raman_active": true, "kinetic_energy": "Si 82%"}, {"frequency_cm-1": 464, "symmetry": "A′ (⊥ b)", "relative_intensity": 100, "raman_active": true, "kinetic_energy": "Si 62%, S 36%", "motion": "stretches Si–S"}]}, "ground_state": {"method": "r²SCAN", "program": "dft", "energy_above_hull_meV_per_atom": 11, "magnetic_order": "none"}, "notes_on_the_results": {"notes": ["The second strongest line, at 374 cm⁻¹, is 84% as strong as the strongest, so a small error could make them change places.", "The Born charges, as means over directions and each element's atoms, are 0.97 for Cu, 2.82 for Hg, 2.77 for Si, −1.81 for Se and −2.10 for S. A line's dipole needn't follow from the mean Born charges, since their principal values run from 2.07 to 3.27 for Hg, from −2.97 to −0.95 for Se and from −3.49 to −1.13 for S."]}, "run_times": {"this_property": ["r²SCAN DFPT Γ-point phonons, permittivity and Born charges with their ground state (8 atoms, 245 k-points, further k-points of its own for the field's response): 2.6 min on 16 vCPUs (AMD EPYC)."]}}